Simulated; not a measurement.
{"formula": "Fr2TlVF6", "space_group": "R-3m", "property": "magnetocrystalline anisotropy and orbital moments", "method": {"name": "r²SCAN with spin–orbit coupling, in the projected form, by second variation", "program": "dft", "known_error": "Our tests hardly cover such a crystal, and so don't give its error. r²SCAN has no unique form for spins that can tilt. On 60 random magnets with small cells, in the DFT code but with older PAW data and coarser k-meshes, the spin–orbit part in its multicollinear form, which we trust less, differed from the projected form's by a median of 21%, and had the other sign for 6. In the projected form, second variation came within 10% of self-consistent runs for 56 of the 58 of those that had both."}, "notes": ["These values belong to the calculated collinear order, which may well not be the real one, and another order would have others.", "With so heavy an element, second variation can be a third off a self-consistent result.", "The remaining notes are on the crystal's structure and ground state.", "Nearly all the compounds of Fr from which the hull is built are copies of like elements' compounds, so a missing competing phase is likelier than usual.", "In our tests on five chlorides and bromides, the gap in r²SCAN with a U was up to 1.5 eV too narrow. We have tested no fluoride, whose gap may be several eV too narrow.", "r²SCAN+U can choose the wrong magnetic order, or give one to a crystal that really has none.", "With a U, an order of the d orbitals can distort a crystal far more than it really does."], "caution": "Some of these results are doubtful; see the notes after them.", "structure": {"cell": {"a": 6.571, "c": 16.182}, "sites": [["Fr", "6c", 0, 0, 0.2492], ["Tl", "3a", 0, 0, 0], ["V", "3b", 0, 0, 0.5], ["F", "18h", 0.14, 0.86, 0.5698]], "relaxed_in": "r²SCAN+U (U = 1 eV on V)", "starting_structure": "a guess, made by putting other elements into another crystal's structure, with its cell estimated from like compounds, by learned potentials and a fit to DFT's volumes"}, "values": {"anisotropy_constant_MJ_per_m3": -0.084, "anisotropy_energy_meV_per_magnetic_atom": -0.11, "easy_plane_at_right_angles_to": "c", "direction_is_clear_of_the_known_error": null, "spin_magnetisation_T": 0.12, "orbital_moments_μB": {"spins along c": {"V": -0.029}, "spins along a": {"V": -0.038}}}, "ground_state": {"method": "r²SCAN+U", "program": "dft", "energy_above_hull_meV_per_atom": 0, "magnetic_order": "ferromagnetic", "kind_of_order_is_decided_in_this_method": false}, "notes_on_the_results": {"notes": ["These values may be far off, even in sign, since it is an insulator whose V has 2 of one spin's d orbitals, and none of the other's, over 80% full.", "Spin–orbit coupling is added to the collinear state by second variation. In r²SCAN the spin moments within atomic spheres are V 1.54 μB. This calculation leaves out the U, so its moments and gap differ from the ground state's. Without spin–orbit coupling, and on a rough k-mesh, the gap is about 1.2 eV.", "The spins come out lying in the plane at right angles to c. Along c they cost 0.106 meV per magnetic atom more, so K = −0.084 MJ/m³. In our tests on insulators semilocal functionals have missed by as much as this K, so which direction is easiest is in some doubt.", "In meV per magnetic atom, the energy along a less that along c is made of −0.105 from spin–orbit coupling in second variation and −0.001 from the dipolar fields between the atoms (without a sample's shape). Half the change in each element's spin–orbit energy is Fr +0.020, Tl +0.000, V −0.110, F −0.015. That splits what two elements cause together equally between them, and would add up to the first part if second order were exact.", "Orbital moments are means over a site's atoms, projected on orthogonalised (Löwdin) atomic orbitals, in second variation, and positive where parallel to the atom's spin.", "The anisotropy field 2|K|/M would be 1.83 T, but no field, magnetic hardness or energy product is given as a value where μ₀M is under 0.2 T.", "The dipolar part is summed over the spin density of the run without spin–orbit coupling. It leaves out each atom's field on itself, taking an atom to be all the points that lie nearest to it. With touching spheres as the atoms, it would be −0.004 meV per magnetic atom, in place of −0.001.", "In its projected form, r²SCAN sees the spin density only along the direction that is being tested, so a tilt of the spins away from that direction has no exchange field.", "The finest k-mesh has 512 points, with a smearing of 0.05 eV. The directions are compared by their free energies at that smearing. The PAW data and the cutoff, of 627 eV, are the defaults of the DFT code.", "The anisotropy is for 0 K, and includes the dipolar energy. We haven't tested the orbital moments against measurements. The anisotropy belongs to the distorted crystal, and can be quite different in space group Fm-3m, with which the relaxation began.", "The remaining notes are on the crystal's structure and ground state.", "The crystal's structure is within 0.1 Å of space group Fm-3m.", "The crystal's relaxation began in space group Fm-3m with 10 atoms in the primitive cell, and didn't keep that symmetry.", "The magnetic order is undecided, since the lowest states are too close to rank with confidence."]}, "run_times": {"this_property": ["r²SCAN single point (10 atoms, 4×4×4 k-mesh, spin-polarised): 14 s on 4 vCPUs (Intel Xeon).", "NumPy and SciPy, dipolar sum over the spin density: 10 s on 4 vCPUs (Intel Xeon).", "r²SCAN single point with force-theorem magnetic anisotropy, continued from the converged state (10 atoms, 4×4×4 k-mesh, 8×8×8 k-mesh for the non-self-consistent bands, spin-polarised): 85 s on 4 vCPUs (Intel Xeon).", "Together these used 7.3 vCPU-minutes."]}}